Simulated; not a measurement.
{"defect": "La in place of Hf", "place": "8.9 Å from the electrode's outer plane at interface 2, in the amorphous HfO₂", "stack": "amorphous HfO₂ between Pt(111) electrodes", "series": ["La in place of the oxide's cation, in a stack of amorphous HfO₂ between Pt(111) electrodes, by its depth", "Impurities in place of the oxide's cation in the middle of the oxide, in a stack of amorphous HfO₂ between Pt(111) electrodes, by the element", "La in place of the oxide's cation in the middle of the oxide, for amorphous HfO₂ between electrodes, by the electrode"], "model": "The clean cell has 213 atoms and an area of 101 Å², with sides of 10.0 and 10.0 Å. It repeats the electrode and the oxide with no vacuum, so it's a shorted capacitor with two interfaces, whose outer planes of metal are 19.1 Å apart. The electrode is 5 atomic planes of fcc Pt(111). It has r²SCAN's lattice. The oxide has its exact formula, with no further oxygen for the electrode. So thin a glass lies partly in layers along the electrodes. The learned potential PET-MAD melted the oxide and cooled it over 19 ps to its bulk's density, with springs that kept the electrode whole and the layers from mixing. r²SCAN took the lowest of 3 such stacks, tried 28 local disturbances on it (none of the last round lowered it by over 0.06 eV), and relaxed its atoms and period. It is one model, and a real interface has many structures. A barrier comes from a straight line through the oxide's inner potentials, extended towards the metal, though in a glass they can bend. ", "method": "Plane-wave PAW DFT, with waves that fade out about a cutoff of 510 eV and end at 561, a shifted 2×2×1 k-mesh and 0.2 eV of Gaussian smearing, extrapolated to none. The meta-GGA r²SCAN and the screened hybrid HSE06 each relaxed all the atoms, and the meta-GGA LAK is a single point on r²SCAN's structures. Each functional's last run had a search for lower electronic states, and a free spin unless a note says otherwise. A hybrid gives the oxide the widest gap of these, and is the least suited to the metal. The learned potential PET-MAD relaxed 13 starts at this site. r²SCAN relaxed 2 of the resulting forms, and then the lowest with its ions moved as for a higher and a lower charge. HSE06 began from r²SCAN's lowest, from any near rival of another charge, and with those moves if a level lay near the Fermi level. Before r²SCAN's lowest form was chosen, another learned potential relaxed 64 distortions of the best so far, which gave no new form to try. The lattice is the clean stack's. Every formation energy includes r²SCAN's step to a 4×4×1 mesh, which is −0.03 eV. The oxide's band edges are its bulk's in the same functional, lined up by the potential at its inner atoms. A glass's lie in the tails of its bands. The cell is neutral, so any charge on the defect comes from the electrodes, whose Fermi level sets it. Every value is for this cell's 9.9 × 10¹³ defects per cm², with no correction to a lone defect. Inside the oxide that density favours smaller charges, lowers a positive defect's levels and raises a negative one's. No value has vibrations or temperature.", "known_errors": "Against 10 measured barriers for electrons, in stacks with stoichiometric interfaces, HSE06 was 1.34 eV off on average (42% of their size), mostly too low. That failed our check, as it did no better between like cases than predicting no change. Against 8 measured barriers for electrons, in stacks with oxidised interfaces, HSE06 was 0.80 eV off on average (25% of their size), mostly too low. That failed our check, as it did no better between like cases than predicting no change. A defect's shift of the barrier had the measured sign in 9 of 9 cases in HSE06, as a median over sites, though 7 of those medians were under 0.1 eV. No formation energy or size of a shift was checked. Where this model's barriers differ from a real gate's, a defect inside the oxide can take another charge there, and its energy differs by about its charge times that. In r²SCAN, doubling the cell's area (at one k-point) lowered the formation energies of charged defects inside the oxide by 0.07 to 0.21 eV in HfO₂ (four cases, averaging 3.5% of their mean size) and by 0.4 to 0.5 eV in SiO₂ (three, 23%). It moved two in amorphous Al₂O₃ by −0.1 and +0.7 eV, the second of which had rebuilt the small cell's glass, and two at an interface by up to 0.06 eV. A harder search, from other random starts, agreed within 0.02 eV in 22 of 23 sampled cases, and lowered one O vacancy in a glass by 1.4 eV (23%). Both used only PET-MAD. Further starts from another learned potential lowered 5 of 50 cases by over 0.1 eV, by a median of 0.4 eV (19%) and up to 4.8, and the method says whether this case had those. No search annealed, so a lower form can still be missed, above all in a glass.", "notes": ["In HSE06 and r²SCAN the bonding also changed over 5 Å from the defect (Pt12–O203, O78–Hf200, Hf85–O94 and O101–Hf200), which is particular to this model, and the bands' shifts include that dipole.", "With a free spin HSE06 makes a false magnet of this electrode (0.46 μB on its average atom), so its values here have no spin.", "With a free spin LAK makes a false magnet of this electrode (0.43 μB on its average atom), so its values here have no spin."], "conventions": "A formation energy exchanges atoms with double hcp La and hcp Hf. A solid element has its r²SCAN structure and no spin, and a hybrid's energy for a metal is a doubtful zero. Edges and peaks count from the Fermi level, and the near atoms' places from the defect, with z rising through the oxide from interface 1 to 2. The barrier runs from the Fermi level to the oxide's conduction edge, and HSE06's is for its own relaxed stack. The bands' shift fades towards a far electrode because the two are shorted. A peak is one in the density of Kohn–Sham states on the oxide's atoms near the defect, between −5 and +2.8 eV, and isn't a charge transition level. An orbital of both spins that lay wholly on those atoms would count as two states. The defect's charge state counts from the clean site, and is inferred from the count of electrons, the spin and the electrode's gain of Bader electrons, where those agree. Other charge states are given if they were found within 0.7 eV in r²SCAN, or 0.35 in HSE06. The electrode's gain is a tenth to four fifths of the charge, since the oxide's polarisation offsets part of it, and its outer layer can take part.", "the_site_in_the_clean_stack_in_r²SCAN": [{"atom": "Hf190", "bonds_angstrom": ["O 2.13", "O 2.13", "O 2.16", "O 2.20", "O 2.24", "O 2.29", "O 2.30"], "bader_charge": 2.77}], "inferred_charge_state": {"HSE06": "−1", "LAK": "−1", "r²SCAN": "−1"}, "electron_barrier_of_the_clean_interface_eV": {"HSE06": 3.3, "LAK": 2.94, "r²SCAN": 2.88}, "agreement_of_the_functionals": {"formation_energy": "within 0.05 eV of zero in some, with a spread of 0.34 eV"}, "relaxed_structure": {"HSE06": {"bonds_angstrom": {"La214": {"O106": 2.35, "O167": 2.4, "O191": 2.43, "O171": 2.47, "O187": 2.48, "O172": 2.55, "O207": 2.55, "O93": 2.66}}, "new_bonds_between_host_atoms_angstrom": {"Pt12–O203": 2.1, "O78–Hf200": 2.64, "Hf85–O94": 2.22, "O122–Hf131": 2.35, "Hf179–O192": 2.61}, "broken_bonds_angstrom": {"O101–Hf200": 3.04, "Hf131–O187": 3.11, "O173–Hf179": 3.03}, "largest_move_of_a_host_atom_angstrom": {"within 5 Å": 0.69, "beyond": 0.68}, "near_atoms_angstrom": {"La214": [0.0, 0.0, 0.0], "O106": [0.01, -2.16, -0.91], "O167": [-1.14, 0.93, -1.89], "O191": [1.3, 0.94, 1.83], "O171": [-1.32, 1.02, 1.82], "O187": [-2.31, -0.9, -0.17], "O172": [0.97, -1.71, 1.62], "O207": [1.38, 2.02, -0.72], "O93": [2.22, -0.45, -1.4], "Hf152": [-2.98, -0.18, -1.88], "Hf160": [0.95, -3.38, 0.39], "O108": [-0.91, 3.45, 0.34], "O165": [-1.81, -2.02, 2.39], "O92": [-1.39, -1.24, -3.17], "Hf211": [2.41, 2.56, 1.09], "Hf197": [2.43, -0.59, 2.77], "O136": [3.52, -0.84, 1.01]}}, "r²SCAN": {"bonds_angstrom": {"La214": {"O106": 2.35, "O167": 2.4, "O191": 2.44, "O171": 2.44, "O187": 2.53, "O172": 2.56, "O207": 2.57, "O93": 2.66}}, "new_bonds_between_host_atoms_angstrom": {"Pt12–O203": 2.19, "Hf85–O94": 2.2, "O122–Hf131": 2.35}, "broken_bonds_angstrom": {"O94–Hf151": 3.25, "Hf131–O187": 3.02, "O173–Hf179": 2.83}, "largest_move_of_a_host_atom_angstrom": {"within 5 Å": 0.62, "beyond": 0.69}}}, "electrons": {"HSE06": {"oxide_edges_nearest_the_defect_in_the_clean_stack_eV": {"valence": -2.34, "conduction": 3.21}, "those_edges_as_the_layer_of_defects_shifts_them_eV": {"valence": -2.29, "conduction": 3.26}, "peaks_that_it_adds_in_that_gap": "none found", "bader_electrons_gained_by_the_electrode": -0.42, "bader_charges": {"La214": 2.26, "O106": -1.35, "O167": -1.35, "O191": -1.37, "O171": -1.38, "O187": -1.36, "O172": -1.38}, "their_changes_from_the_clean_stack": {"O106": 0.03, "O167": 0.02, "O191": 0.01, "O171": 0.02, "O187": -0.01, "O172": -0.01}, "shift_of_the_oxide's_bands_eV_by_distance_from_that_interface": {"4 Å": 0.05, "7 Å": 0.04, "10 Å": 0.09, "13 Å": 0.07, "15 Å": 0.04}}, "LAK": {"oxide_edges_nearest_the_defect_in_the_clean_stack_eV": {"valence": -1.72, "conduction": 2.86}, "those_edges_as_the_layer_of_defects_shifts_them_eV": {"valence": -1.66, "conduction": 2.92}, "peaks_that_it_adds_in_that_gap": "none found", "bader_electrons_gained_by_the_electrode": -0.42, "bader_charges": {"La214": 2.25, "O106": -1.35, "O167": -1.34, "O191": -1.37, "O171": -1.38, "O187": -1.36, "O172": -1.38}, "their_changes_from_the_clean_stack": {"O106": 0.03, "O167": 0.02, "O191": 0.01, "O171": 0.02, "O187": -0.01, "O172": -0.01}, "shift_of_the_oxide's_bands_eV_by_distance_from_that_interface": {"4 Å": 0.06, "7 Å": 0.06, "10 Å": 0.08, "13 Å": 0.08, "15 Å": 0.04}}, "r²SCAN": {"oxide_edges_nearest_the_defect_in_the_clean_stack_eV": {"valence": -1.65, "conduction": 2.8}, "those_edges_as_the_layer_of_defects_shifts_them_eV": {"valence": -1.59, "conduction": 2.85}, "peaks_that_it_adds_in_that_gap": "none found", "bader_electrons_gained_by_the_electrode": -0.41, "bader_charges": {"La214": 2.22, "O106": -1.32, "O167": -1.32, "O191": -1.34, "O171": -1.36, "O187": -1.33, "O172": -1.36}, "their_changes_from_the_clean_stack": {"O106": 0.04, "O167": 0.02, "O191": 0.01, "O171": 0.02, "O187": -0.01, "O172": -0.01}, "spin_on_the_near_atoms_muB": 0.0, "shift_of_the_oxide's_bands_eV_by_distance_from_that_interface": {"4 Å": 0.06, "7 Å": 0.05, "10 Å": 0.08, "13 Å": 0.08, "15 Å": 0.04}}}, "run_times": ["search of the defect's forms with the learned potential PET-MAD (213 atoms): 255 s on 16 vCPUs (AMD EPYC).", "relaxation with r²SCAN (213 atoms): 173 s on 16 vCPUs (AMD EPYC).", "single point with r²SCAN, 4 runs (213 atoms): 204 to 886 s each on 32 vCPUs (AMD EPYC, Intel Xeon).", "relaxation with r²SCAN, 4 runs (213 atoms): 1,075 to 1,610 s each on 32 vCPUs (AMD EPYC 9755).", "relaxations with a learned potential, and not DFT (213 atoms): 14 s on one shared H100.", "relaxation with r²SCAN (213 atoms): 24 s on one H100.", "single point with HSE06, 3 runs (213 atoms): 67 to 437 s each on one H200.", "relaxation with HSE06 (213 atoms): 41 s on one H200.", "relaxation with HSE06, 2 runs (213 atoms): 35 to 37 s each on one H100.", "single point with HSE06 (213 atoms): 74 s on one H100.", "single point with LAK (213 atoms): 2,250 s on 32 vCPUs (AMD EPYC).", "single point with LAK, 2 runs (213 atoms): 518 to 1,048 s each on 16 vCPUs (AMD EPYC, AMD EPYC 9755)."]}